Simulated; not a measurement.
{"formula": "Ta2AlC", "space_group": "P6_3/mmc", "property": "the elastic constants, and the bulk, shear and Young's moduli", "method": {"name": "small strains, starting from the crystal as relaxed in r²SCAN+D3", "program": "our DFT code", "run_in": "r²SCAN+D3", "as_run": ["Our DFT code strained the relaxed crystal, in r²SCAN+D3."], "in_general": "The cell is strained slightly along each independent direction, its atoms are relaxed, and the elastic constants are read from the stresses, in the ground state's own method and magnetic order. The moduli are Hill's means for a dense polycrystal at 0 K. They say how a perfect crystal gives at first, and nothing of when it yields or breaks. Our DFT code, VASP or ABINIT gives the forces and stresses, and our own scripts fit the constants to them. Outside our DFT code they also relax the atoms, and they correct VASP's stress for its cutoff."}, "notes": ["Our DFT code strained the relaxed crystal, in r²SCAN+D3."], "values": {"bulk_modulus_in_GPa": 214, "shear_modulus_in_GPa": 133, "Young's_modulus_in_GPa": 331}, "structure": {"cell": {"a": 3.063, "c": 13.873}, "sites": [["Ta", "4f", "1/3", "2/3", 0.5908], ["Al", "2c", "1/3", "2/3", 0.25], ["C", "2a", 0, 0, 0]], "relaxed_in": "r²SCAN+D3", "starting_structure": "a calculated one from the Materials Project"}, "notes_on_the_results": {"notes": ["Elastic constants in GPa (atoms relaxed under strains of about 2%, x along a and y in the plane of a and b): C₁₁ = 368, C₁₂ = 139, C₁₃ = 138, C₃₃ = 361, C₄₄ = 168.", "A polycrystal, by Hill's mean: bulk modulus 214 GPa, shear modulus 133 GPa, Young's modulus 331 GPa, Poisson's ratio 0.24."]}, "run_times": {"this_calculation": ["Our DFT code, r²SCAN+D3 relaxation in a fixed cell for the elastic constants, 4 runs (8 atoms, 2,420 k-points): from 10 s (3 steps) to 2.1 min (5 steps) on 16 vCPUs, summing to 4.1 min."]}}